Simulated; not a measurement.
{"series": "Capture at the (+2/+1) level of Na_i in α-quartz SiO₂, alone and with a neighbouring defect", "what_changes": "the neighbour", "about": "These values are gathered from the members' own records, and the series may have further members that aren't given here. A pair of members is compared in the methods that have both. The methods disagree on it if two put it in opposite orders, each by more than any stated margin, and it's otherwise too close to tell if one is within that margin. Signs are counted likewise. A percentage is null where the mean size is within the margin. Agreement between methods doesn't show that they're right.", "quantities": [{"quantity": "the level above the valence band, in eV", "methods_and_checks": ["DFT, in supercells of 120 to 224 sites, with the screened hybrid HSE06, r²SCAN with 1/ε∞ of exact exchange (DD-r²SCAN), the middle-range hybrid HISS and plain r²SCAN. Each has its own band edges and its own curves, along the line between the two charges' minima. A small v is a vacancy. HSE06's levels passed their lab check, missing 55 measured ones, mostly in Si, Ge and GaN, by 0.13 eV on average (10% of the gap), while HISS's and r²SCAN's failed it. HSE06's differences within a host missed by 0.14 eV, nearly their own mean size, its only three in oxides were about 0.4 eV too shallow, and no gate oxide or silicon nitride was checked."], "members": [{"member": "C_O–Na_i", "note": "Its own record has further notes. In C_O–Na_i(+2), C has left its site.", "HSE06": 1.51, "DD-r²SCAN": 2.76, "HISS": 2.01, "r²SCAN": 0.53}, {"member": "Mg_Si–Na_i", "note": "Its own record has further notes. In Mg_Si–Na_i(+2), Mg has left its site. In Mg_Si–Na_i(+1), Mg has left its site. It's outside the gap in r²SCAN.", "HSE06": 0.38, "r²SCAN": -0.24}], "agreement": {"margin": 0.03, "all methods": {"on_each_member's_sign": {"agree": 1, "disagree": 1}, "on_each_pair's_order": {"agree": 1, "disagree": 0}}, "r²SCAN against HSE06": {"on_each_member's_sign": {"agree": 1, "disagree": 1}, "on_each_pair's_order": {"agree": 1, "disagree": 0}, "mean_difference": -0.8, "mean_absolute_difference_as_percent_of_the_mean_size": 84.7, "mean_absolute_difference_in_changes_between_members_as_percent_of_their_mean_size": 31.9}}}, {"quantity": "the mean of the two charges' relaxation energies, in eV", "methods_and_checks": ["DFT, in supercells of 120 to 224 sites, with the screened hybrid HSE06, r²SCAN with 1/ε∞ of exact exchange (DD-r²SCAN), the middle-range hybrid HISS and plain r²SCAN. Each has its own band edges and its own curves, along the line between the two charges' minima. A small v is a vacancy. These missed their lab check: 20 in HSE06, mostly in GaN, were too large by 0.17 eV on average (53% of their mean), as an offset and not a factor, though changes within a host were good to 28%."], "members": [{"member": "C_O–Na_i", "note": "Its own record has further notes. In C_O–Na_i(+2), C has left its site. r²SCAN's rests on an extended curve.", "HSE06": 3.47, "DD-r²SCAN": 3.82, "HISS": 3.81}, {"member": "Mg_Si–Na_i", "note": "Its own record has further notes. In Mg_Si–Na_i(+2), Mg has left its site. In Mg_Si–Na_i(+1), Mg has left its site. HSE06's and r²SCAN's rest on an extended curve.", "HSE06": 1.45, "r²SCAN": 1.14}]}, {"quantity": "the classical barrier to capturing a hole, in eV, where the level is in the gap and the curves give one under 2.5", "methods_and_checks": ["DFT, in supercells of 120 to 224 sites, with the screened hybrid HSE06, r²SCAN with 1/ε∞ of exact exchange (DD-r²SCAN), the middle-range hybrid HISS and plain r²SCAN. Each has its own band edges and its own curves, along the line between the two charges' minima. A small v is a vacancy. These missed their lab check: half of 16 in HSE06 were 0.12 to 2.3 eV where the measured activation energy is under 0.09, so a high one doesn't show that the real capture is slow."], "members": [{"member": "C_O–Na_i", "note": "Its own record has further notes. In C_O–Na_i(+2), C has left its site."}, {"member": "Mg_Si–Na_i", "note": "Its own record has further notes. In Mg_Si–Na_i(+2), Mg has left its site. In Mg_Si–Na_i(+1), Mg has left its site.", "HSE06": 0.18}]}]}